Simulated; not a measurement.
{"formula": "Pd12Sn3As", "space_group": "P4/mmm", "property": "Mössbauer parameters", "of": {"nucleus": "119Sn"}, "method": {"name": "r²SCAN", "program": "dft", "known_error": "In our tests its isomer shifts missed 27 measured ones by 0.12 mm/s on average, and its splittings were typically a quarter off, and too large for tin(II)."}, "notes": ["The parameters are for atoms at rest. Velocities are for the γ ray of 23.87 keV. The splitting has the sign of eQVzz, for the excited level's tabulated quadrupole moment Q of −132 mb (Stone, IAEA, INDC(NDS)-0833, 2021). A site's number counts its element's sites in the structure's order.", "The isomer shift is against CaSnO₃ or SnO₂, from the density at the nucleus by a straight line that is fitted to the measured shifts of 27 sites. How well it ranks similar crystals hasn't been tested.", "Spin–orbit coupling is left out, which can move the gradients at and beside Sn. In our tests it moved some heavy elements' by next to nothing, and Bi's in Bi₂Se₃ by over half."], "values": {"sites": {"Sn1": {"isomer_shift_mm_per_s": 1.69, "quadrupole_splitting_mm_per_s": -0.01, "Vzz_1e21_V_per_m2": 0.086, "asymmetry": 0, "Vzz_axis": "along c"}, "Sn2": {"isomer_shift_mm_per_s": 1.69, "quadrupole_splitting_mm_per_s": -0.01, "Vzz_1e21_V_per_m2": 0.145, "asymmetry": 0, "Vzz_axis": "along c"}}, "mean_isomer_shift_mm_per_s": 1.69}, "structure": {"cell": {"a": 3.988, "c": 15.89}, "sites": [["Pd", "1a", 0, 0, 0], ["Pd", "1b", 0, 0, 0.5], ["Pd", "2g", 0, 0, 0.2538], ["Pd", "4i", 0, 0.5, 0.1266], ["Pd", "4i", 0, 0.5, 0.3794], ["Sn", "1c", 0.5, 0.5, 0], ["Sn", "2h", 0.5, 0.5, 0.2515], ["As", "1d", 0.5, 0.5, 0.5]], "relaxed_in": "r²SCAN", "starting_structure": "a calculated one from the Alexandria database"}, "ground_state": {"method": "r²SCAN", "program": "dft", "energy_above_hull_meV_per_atom": 48, "magnetic_order": "none"}, "notes_on_the_results": {"notes": ["By Löwdin's projections, Sn1's valence shell holds 1.42 s and 2.48 p electrons, of which the p orbital along the axis of Vzz holds 0.83 electrons, and the two across it 0.83 each on average; Sn2's valence shell holds 1.42 s and 2.48 p electrons, of which the p orbital along the axis of Vzz holds 0.83 electrons, and the two across it 0.83 each on average. These counts move charge from anions to cations, so they compare only between sites with like neighbours, and to about 0.03 electron. In our tests an imbalance of under 0.2 electron followed the gradient poorly. In a few test crystals an s electron was worth about +3.6 mm/s of shift, and a p electron −0.4."]}, "run_times": {"this_property": ["r²SCAN single point with electric field gradients (16 atoms, 726 k-points): 9 s on 16 vCPUs (AMD EPYC).", "r²SCAN single point with electric field gradients (16 atoms, 392 k-points): 59 s on 4 vCPUs (Intel Xeon).", "r²SCAN single point (16 atoms, 864 k-points): 42 s on 16 vCPUs (Intel Xeon).", "Together these used 18 vCPU-minutes."]}}